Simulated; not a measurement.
{"formula": "Sc2OSe2", "space_group": "Ibam", "property": "band gap", "method": {"name": "HSE06, without phonons or spin–orbit coupling, but for the values that name the coupling", "program": "dft", "known_error": "In our tests on 27 semiconductors to which it gave under 1 eV, HSE06 missed the measured gap by 0.2 eV on average."}, "notes": ["Coordinates of k are in the reciprocal axes of the conventional cell."], "structure": {"cell": {"a": 6.637, "b": 10.101, "c": 5.421}, "sites": [["Sc", "8j", 0.2045, 0.0918, 0], ["O", "4a", 0, 0, 0.25], ["Se", "8j", 0.1311, 0.3522, 0]], "relaxed_in": "r²SCAN", "starting_structure": "a calculated one from the Alexandria database"}, "values": {"band_gap_eV": 0.57, "gap_type": "indirect", "valence_top_at": "Γ", "conduction_bottom_at": "zone-boundary point k = (0, 1, 0)", "least_direct_gap_eV": 1.84, "least_direct_gap_at": "zone-boundary point k = (0, 1, 0)", "band_gap_with_spin_orbit_eV": 0.55}, "ground_state": {"method": "r²SCAN", "program": "dft", "energy_above_hull_meV_per_atom": 118, "band_gap_eV": 0.12, "magnetic_order": "none"}, "notes_on_the_results": {"notes": ["The gap with spin–orbit coupling is HSE06's, less the 0.02 eV that the coupling takes from the gap in r²SCAN on this structure.", "The remaining notes are on the crystal's structure and ground state.", "Another structure of this formula, one from Alexandria in space group C2/m, lies 73 meV per atom below the crystal."]}, "run_times": {"this_property": ["HSE06 single point with band energies (10 atoms, 75 k-points, bands at 1 k-point): 22 s on 16 vCPUs (Intel Xeon).", "r²SCAN+SOC single point with band energies (10 atoms, 75 k-points, with a search for the band edges over many further k-points): 13 s on 16 vCPUs (Intel Xeon).", "Together these used 9.3 vCPU-minutes.", "Of these, the runs added for a study of the band edges with spin–orbit coupling (methods run: r²SCAN+SOC) used 3.5 vCPU-minutes.", "A calculation may also rest on runs that weren't added for it."]}}